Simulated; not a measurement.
{"formula": "CaHf2Zn9", "space_group": "R-3m", "property": "plasma frequency and Fermi velocity", "method": {"name": "r²SCAN", "program": "The DFT code and BoltzTraP2 26.3.1", "known_error": "In our tests on 28 metals, its plasma frequencies missed the measured ones by 13% in the median and were mostly too high, most of all in the magnets Fe and FeSn, at 1.7 and 2.6 times the measured."}, "notes": ["BoltzTraP2 interpolated the bands from 826 irreducible k-points. The sums over the Fermi surface are at 300 K, without spin–orbit coupling. The plasma frequency is Drude's, unscreened. All electrons are taken to have one mean free path λ, which isn't calculated. Correlations that make electrons heavier are left out.", "These are the figures of the magnetic order that is given, and can change much with that order.", "The remaining notes are on the crystal's structure and ground state.", "r²SCAN can give a metal moments that are too large, or that the real one lacks, and can choose the wrong order."], "structure": {"cell": {"a": 5.225, "c": 25.005}, "sites": [["Ca", "3a", 0, 0, 0], ["Hf", "6c", 0, 0, 0.1457], ["Zn", "3b", 0, 0, 0.5], ["Zn", "6c", 0, 0, 0.3352], ["Zn", "18h", 0.1631, 0.8369, 0.2479]], "relaxed_in": "r²SCAN", "starting_structure": "a calculated one from the Alexandria database"}, "values": {"plasma_frequency_eV": 4.04, "rms_fermi_velocity_1e5_m_per_s": 4.85, "resistivity_times_mean_free_path_1e-16_ohm_m2": 15.8, "lowest_plasma_frequency_eV": 3.71, "highest_plasma_frequency_eV": 4.19, "resistivity_times_mean_free_path_along_best_axis_1e-16_ohm_m2": 14.6, "resistivity_times_mean_free_path_along_worst_axis_1e-16_ohm_m2": 19.0, "spin_polarisation_of_current_percent": -12}, "ground_state": {"method": "r²SCAN", "program": "dft", "energy_above_hull_meV_per_atom": 7, "magnetic_order": "ferromagnetic"}, "notes_on_the_results": {"notes": ["The plasma frequency is 4.19 eV in the ab plane and 3.71 along c, with a root mean square of 4.04.", "The resistivity times λ is 14.6 × 10⁻¹⁶ Ω m² in the ab plane and 19.0 along c, with a harmonic mean of 15.8.", "The mean plasma frequency is 2.67 eV for the majority spin and 3.03 eV for the minority spin, which add in squares. In these sums the two spins have 0.20 and 0.24 states per eV and atom, with root-mean-square velocities of 4.75 and 4.94 × 10⁵ m/s. With one relaxation time, the current's spin polarisation is 12%, in favour of the minority spin."]}, "run_times": {"this_property": ["r²SCAN single point with band energies, 7 runs (12 atoms, 1,024 k-points, spin-polarised): from 34 s (bands at 48 k-points) to 63 s (bands at 320 k-points) on 16 vCPUs (AMD EPYC), summing to 6.2 min.", "BoltzTraP2, band interpolation and Boltzmann transport, 4 runs (12 atoms, 13 bands): from 8 s (48 irreducible k-points) to 12 s (826 irreducible k-points) on 4 vCPUs (AMD EPYC), summing to 38 s.", "Together these used 1.7 vCPU-hours."]}}